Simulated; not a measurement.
{"formula": "Rb3K2TlBr6", "space_group": "C2/m", "property": "spin–orbit splittings at the band edges", "method": {"name": "r²SCAN with spin–orbit coupling", "program": "dft", "known_error": "In our tests on 11 semiconductors with no atom heavier than tellurium, r²SCAN's split-off energies were typically 5% under the measured ones (in Carrier and Wei, arXiv:cond-mat/0403409), while its gaps are usually too narrow, and its spin splittings have had only one test against measurement (Sakano et al., arXiv:1205.3005)."}, "notes": ["The bands, and so the gap, were made self-consistent with spin–orbit coupling, with no atom moved.", "The crystal has an inversion, which with time reversal keeps every level twofold, so no band's spins are split.", "Coordinates of k are in the reciprocal axes of the conventional cell.", "The remaining notes are on the crystal's structure and ground state.", "Without spin–orbit coupling, the gap in r²SCAN+rVV10 of a halide of Tl or Pb is typically about 10% too narrow.", "With spin–orbit coupling a gap in r²SCAN+rVV10 is usually too narrow, so it needn't be nearer the real one than the gap without."], "structure": {"cell": {"a": 20.643, "b": 4.736, "c": 9.49, "beta": 103.11}, "sites": [["Rb", "2a", 0, 0, 0], ["Rb", "4i", 0.3349, 0, 0.6655], ["K", "4i", 0.3327, 0, 0.1654], ["Tl", "2c", 0, 0, 0.5], ["Br", "4i", 0.1656, 0, 0.5928], ["Br", "4i", 0.1692, 0, 0.0774], ["Br", "4i", 0.496, 0, 0.2527]], "relaxed_in": "r²SCAN+rVV10", "starting_structure": "a calculated one from the Alexandria database"}, "values": {"r²SCAN_gap_without_the_coupling_eV": 4.29, "r²SCAN_gap_with_the_coupling_eV": 3.97, "valence_top_at": "zone-boundary point k = (1, 0, −0.5)", "conduction_bottom_at": "zone-boundary point k = (1, 0, −0.5)", "valence_spin_splitting_meV": 0, "valence_spin_splitting_coefficient_α_eV_Å": 0, "conduction_spin_splitting_meV": 0, "conduction_spin_splitting_coefficient_α_eV_Å": 0}, "ground_state": {"method": "r²SCAN+rVV10", "program": "dft", "energy_above_hull_meV_per_atom": 10, "magnetic_order": "none"}, "notes_on_the_results": {"notes": ["Without the coupling, neither edge is a threefold level that lies clear of the other bands, so no split-off energy is given."]}, "run_times": {"this_property": ["r²SCAN single point, 2 runs (12 atoms): 10 s (25 k-points) and 23 s (96 k-points) on 4 vCPUs (Intel Xeon).", "r²SCAN single point with band energies, 2 runs (12 atoms, 25 k-points): 5 s (bands at 75 k-points) and 10 s (bands at 58 k-points) on 16 vCPUs.", "r²SCAN single point with band energies (12 atoms, 25 k-points, bands at 11 k-points): 12 s on 4 vCPUs (Intel Xeon).", "r²SCAN+SOC single point with band energies (12 atoms, 25 k-points, with a search for the band edges over many further k-points): 10 s on 16 vCPUs (AMD EPYC).", "Together these used 9.7 vCPU-minutes."]}}